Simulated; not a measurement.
{"formula": "Pd4Pt4Au", "space_group": "I4/mmm", "property": "magnetic ordering temperature, exchange couplings and magnons", "method": {"name": "r²SCAN linear response, with a classical Monte Carlo", "program": "The DFT code and UppASD 6.0.2"}, "notes": ["The spins are turned slightly, with all the electrons free to relax, and the energy is mapped on E = −Σ J e·e over pairs of unit vectors, so a positive J favours parallel spins.", "The Curie–Weiss temperature is much rougher than an ordering temperature, and can have the wrong sign where couplings compete.", "A coupling's neighbours are the number of such pairs that an atom of its first site has, on average.", "The values leave out spin–orbit coupling."], "caution": "Some of these results are doubtful; see the notes after them.", "structure": {"cell": {"a": 8.351, "c": 3.966}, "sites": [["Pd", "8i", 0.3344, 0, 0], ["Pt", "8h", 0.3309, 0.3309, 0], ["Au", "2a", 0, 0, 0]], "relaxed_in": "r²SCAN", "starting_structure": "a calculated one from the Alexandria database"}, "values": {"curie_temperature_K": 252, "mean_field_temperature_K": 331, "curie_weiss_temperature_K": 331, "model_keeps_the_order": true, "magnon_bandwidth_meV": 707, "spin_wave_stiffness_meV_Å2": 571, "exchange_stiffness_pJ_per_m": 4.9, "mean_spins_with_what_they_induce_μB": {"Pd": 0.32, "Pt": 0.42}, "chief_couplings": [{"pair": "Pt–Pt", "distance_Å": 2.75, "neighbours": 2, "J_meV": 14.4}, {"pair": "Pt–Pt", "distance_Å": 2.82, "neighbours": 2, "J_meV": 11.4}, {"pair": "Pd–Pt", "distance_Å": 2.76, "neighbours": 2, "J_meV": 5.9}, {"pair": "Pd–Pt", "distance_Å": 2.8, "neighbours": 4, "J_meV": 7.2}, {"pair": "Pd–Pt", "distance_Å": 5.59, "neighbours": 6, "J_meV": 1.1}, {"pair": "Pd–Pd", "distance_Å": 2.77, "neighbours": 1, "J_meV": 5.2}, {"pair": "Pd–Pd", "distance_Å": 2.79, "neighbours": 4, "J_meV": 5.1}, {"pair": "Pd–Pd", "distance_Å": 5.59, "neighbours": 4, "J_meV": 1.8}, {"pair": "Pd–Pd", "distance_Å": 5.59, "neighbours": 1, "J_meV": 0.9}]}, "ground_state": {"method": "r²SCAN", "program": "dft", "energy_above_hull_meV_per_atom": 57, "magnetic_order": "ferromagnetic", "kind_of_order_is_decided_in_this_method": false}, "notes_on_the_results": {"notes": ["In this calculation it is a metal.", "All of one atom's couplings add up to: Pd +73.1, Pt +95.1 meV. The model fades them out between 12 and 24 Å, and each sum is of the faded ones, though the chief couplings are given whole.", "In the model this order is stable against every small turn, so no spiral, canting or other order lies lower.", "Moments this small change their size as they turn, which the model leaves out, so the temperatures may be wrong by a factor of two or more.", "The magnons are from linear spin-wave theory without anisotropy. Their stiffness is the geometric mean of three principal values that run from 510 to 710 meV Å². The higher magnons would be broadened by the electrons' spin flips. The model holds these small moments at a fixed size, so its magnons may be far off.", "The response is on a k-mesh of 648 points, with a smearing of 0.1 eV.", "A metal's distant couplings converge slowly. In our test on 142 metals of up to 16 atoms, by the force theorem, a k-mesh 1.5 times as fine, with the couplings faded out by 36 Å, changed the mean-field temperature by a median 1%. It changed those stiffnesses and magnon speeds that we would give as values by a median 3%, and one in ten by over 14%, and it reversed the order's stability against small turns in 9 of the metals.", "The remaining notes are on the crystal's structure and ground state.", "The magnetic order is undecided, since the lowest states are too close to rank with confidence. DFT often gives a metal weak moments that the real one lacks, so this one's may not be real.", "The moments vanish in a run with spin–orbit coupling, so the magnetic order that is given may exist only without it."]}, "run_times": {"this_property": ["r²SCAN single point (9 atoms, 160 k-points, spin-polarised, light settings): 23 s on 4 vCPUs (Intel Xeon).", "r²SCAN single point with exchange couplings (9 atoms, 648 k-points, spin-polarised): 4.3 min on 16 vCPUs (Intel Xeon).", "UppASD, classical Heisenberg Monte Carlo temperature scan with the model's ground state and spin waves (8 spins and 13,492 couplings per cell, supercells of some thousands of spins): 13 min on 4 vCPUs (AMD EPYC).", "Together these used 2.0 vCPU-hours."]}}